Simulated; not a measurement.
{"formula": "KAgYCl5", "space_group": "C2/c", "property": "relaxed structure and formation energy", "method": {"name": "r²SCAN+rVV10", "program": "dft"}, "notes": ["The hull is built from a list of measured and predicted phases of these elements, in the same method. Most of those were relaxed by a learned potential and then loosely by DFT, which in a few left the potential's cell as it was.", "In our tests the cohesive energies of 22 transition metals missed by 0.4 eV per atom on average, and a compound carries its elements' errors in proportion.", "A label such as Cl1 counts that element's sites, in the structure's order.", "The formation energy is relative to bcc K, fcc Ag, hcp Y (ferromagnetic in r²SCAN+rVV10, unlike the real metal; the moments lower that metal by about 40 meV per Y atom) and Cl₂ molecules.", "Our list of phases has no other structure of this formula, so none was compared.", "r²SCAN+rVV10 puts Cu's and Ag's filled d levels too high, so such a compound's gap is typically 1 to 2 eV too narrow, and can close."], "values": {"formation_energy_eV_per_atom": -2.074, "energy_above_hull_meV_per_atom": 57, "cohesive_energy_eV_per_atom": 3.95, "band_gap_eV": 3.96, "gap_is_direct": true, "least_direct_gap_eV": 3.96, "density_g_per_cm3": 3.01, "volume_Å3_per_atom": 28.5, "magnetic_order": "none", "dimensions_of_bonding": 3, "is_polar": false, "nearest_neighbours_Å": {"Ag–Cl": 2.55, "Y–Cl": 2.61, "K–Cl": 3.04}, "neighbours": {"K": "9 Cl at 3.04 to 3.95 Å and 1 Ag at 3.63 Å", "Ag": "4 Cl (2 at 2.55 and 2 at 2.57 Å) [AgCl₄, with angles of 96, 98, 120 and 123°]", "Y": "6 Cl (2 at 2.61, 2 at 2.65 and 2 at 2.66 Å) [YCl₆ octahedron, angles 84 to 96°]", "Cl1": "2 Y at 2.66 Å (128° apart) and 1 K at 3.22 Å", "Cl2": "1 Ag at 2.57 Å, 1 Y at 2.61 Å and 2 K at 3.04 and 3.95 Å", "Cl3": "1 Ag at 2.55 Å, 1 Y at 2.65 Å and 2 K at 3.30 and 3.55 Å"}, "lowest_mixture_of_other_formulas": [{"formula": "KY2Cl7", "space_group": "P2_1/c", "share_of_atoms": 0.417, "formation_energy_eV_per_atom": -2.654, "structure_is_from": "the Materials Project"}, {"formula": "K2YCl5", "space_group": "Pnma", "share_of_atoms": 0.333, "formation_energy_eV_per_atom": -2.572, "structure_is_from": "the Materials Project"}, {"formula": "AgCl", "space_group": "Fm-3m", "share_of_atoms": 0.25, "formation_energy_eV_per_atom": -0.673, "structure_is_from": "the Materials Project"}], "energy_above_that_mixture_meV_per_atom": 57}, "structure": {"cell": {"a": 8.294, "b": 12.007, "c": 9.566, "beta": 106.78}, "sites": [["K", "4e", 0, 0.3649, 0.25], ["Ag", "4e", 0, 0.6675, 0.25], ["Y", "4a", 0, 0, 0], ["Cl", "4e", 0, 0.0964, 0.25], ["Cl", "8f", 0.1291, 0.1887, 0.614], ["Cl", "8f", 0.1882, 0.4337, 0.9722]], "relaxed_in": "r²SCAN+rVV10", "before_relaxation": {"source": "a calculated one from the Alexandria database", "space_group": "C2/c", "cell": {"a": 8.728, "b": 12.451, "c": 10.092, "beta": 111.52}, "sites": [["K", "4e", 0, 0.3471, 0.25], ["Ag", "4e", 0, 0.6881, 0.25], ["Y", "4a", 0, 0, 0], ["Cl", "4e", 0, 0.0759, 0.25], ["Cl", "8f", 0.1134, 0.1928, 0.598], ["Cl", "8f", 0.1899, 0.4445, 0.9405]]}}, "notes_on_the_results": {"notes": ["DFT reaches this structure both by itself and after a learned potential has taken the relaxation's first steps. No distortion of lower symmetry was looked for, except any that an order of spins or orbitals brings, so the crystal may be unstable against one.", "Through its 4 Cl, Ag shares corners with 4 Y. Through its 6 Cl, Y shares corners with 4 Ag and 2 Y (Y–Cl–Y 128°). That count leaves out K.", "No moments survive from a start with parallel spins.", "The band gap is direct, at Γ."], "on_the_method": {"known_error": "On compounds with a large volume per atom in our tests, it missed measured formation enthalpies by 0.06 eV per atom and volumes by 1.7% on average. Its competing phases and elements may have used any of our builds. Put on one zero, their energies agreed within 0.13 meV per atom in nine of ten, but about one magnetic run in fifty ended in another state."}}, "run_times": {"relaxation_and_ground_state": ["The learned potential PET-MAD, first guess at the structure, which DFT may not use (16 atoms): 13 s on 4 vCPUs (AMD EPYC).", "r²SCAN+rVV10 single point, 3 runs (16 atoms): from 6 s (100 k-points) to 12 s (3×3×3 k-mesh, spin-polarised) on 16 vCPUs, summing to 30 s.", "r²SCAN+rVV10 relaxation, 3 runs (16 atoms): from 6 s (3×3×3 k-mesh, 7 steps) to 16 s (16 k-points, 6 steps) on 16 vCPUs, summing to 29 s.", "r²SCAN+rVV10 single point with band energies (16 atoms, 24 k-points, bands at 55 k-points): 20 s on 16 vCPUs (Intel Xeon).", "r²SCAN+rVV10 single point with band energies (16 atoms, 24 k-points, bands at 5 k-points): 19 s on 4 vCPUs (Intel Xeon).", "Together these used 23 vCPU-minutes."]}}